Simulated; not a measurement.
{"formula": "Cs2UOI5", "space_group": "I4mm", "property": "electric field gradients and quadrupole couplings", "method": {"name": "r²SCAN+U (U = 1 eV on uranium)", "program": "dft", "known_error": "In our tests on 74 crystals, none a known magnet or with a U, 83 quadrupole couplings lay typically 10% from the measured ones, but small ones can be far off, and in four salts with nearly degenerate d orbitals Fe's Mössbauer splittings were mostly 1.6 to 3 times too large."}, "notes": ["The gradients are for atoms at rest. Vzz is the tensor's principal value of largest size. A coupling is the size of eQVzz/h, for the isotope's tabulated quadrupole moment Q (Stone, IAEA, INDC(NDS)-0833, 2021). A site's number counts its element's sites in the structure's order.", "Spin–orbit coupling is left out, which can move the gradients at and beside U and I. In our tests it moved some heavy elements' by next to nothing, and Bi's in Bi₂Se₃ by over half.", "The gradients are those of the magnetic state, whose order, uneven filling of the orbitals or slight distortion can give a site a gradient or an asymmetry that the structure's symmetry forbids. Where it makes a site's atoms differ, the largest is given. An NQR line leaves out the hyperfine field of that order, which would split it.", "The remaining notes are on the crystal's structure and ground state.", "The ground state's moments on uranium are the spins alone, without the orbital moments that spin–orbit coupling brings. The real moments on uranium, and their order, may be quite different, or they may vanish.", "In our tests on UO₂, CeO₂ and CeF₃, the gap in r²SCAN+U was about 1 to 3 eV too narrow (against the measured gaps in Chen and Kaltsoyannis, J. Phys. Chem. C 126, 11426, 2022; Lukens et al., Chemical Science, 2023; and Itoh et al., Journal of Luminescence, 2009).", "With spin–orbit coupling a gap in r²SCAN+U is usually too narrow, so it needn't be nearer the real one than the gap without.", "r²SCAN+U can choose the wrong magnetic order, or give one to a crystal that really has none."], "caution": "The crystal's structure or ground state is in some doubt; see the notes after the results.", "structure": {"cell": {"a": 8.645, "c": 11.22}, "sites": [["Cs", "4b", 0, 0.5, 0], ["U", "2a", 0, 0, 0.24], ["O", "2a", 0, 0, 0.0803], ["I", "2a", 0, 0, 0.5044], ["I", "8c", 0.2495, 0.2495, 0.2498]], "relaxed_in": "r²SCAN+U (U = 1 eV on uranium)", "starting_structure": "a calculated one from the Alexandria database"}, "values": {"sites": {"Cs": {"Vzz_1e21_V_per_m2": 1.24, "asymmetry": 0.24, "isotope": "133Cs", "quadrupole_coupling_size_MHz": 0.103, "highest_NQR_line_MHz": 0.022}, "U": {"Vzz_1e21_V_per_m2": null}, "O": {"Vzz_1e21_V_per_m2": -0.44, "asymmetry": 0.0, "isotope": "17O", "quadrupole_coupling_size_MHz": 0.271, "highest_NQR_line_MHz": 0.081}, "I1": {"Vzz_1e21_V_per_m2": 19.5, "asymmetry": 0.0, "Vzz_axis": "along c (towards a neighbouring U)", "isotope": "127I", "quadrupole_coupling_size_MHz": 325, "highest_NQR_line_MHz": 97.6}, "I2": {"Vzz_1e21_V_per_m2": 12.2, "asymmetry": 0.67, "Vzz_axis": "towards a neighbouring U", "isotope": "127I", "quadrupole_coupling_size_MHz": 203, "highest_NQR_line_MHz": 56.6}}}, "ground_state": {"method": "r²SCAN+U", "program": "dft", "energy_above_hull_meV_per_atom": 64, "magnetic_order": "antiferromagnetic"}, "notes_on_the_results": {"notes": ["In 10²¹ V/m², Vzz comes out as −1.72 (asymmetry 0.01) at U. That isn't given as a value, since the f shell may be partly filled, and this calculation can't be relied on for which of its orbitals are filled.", "By Löwdin's projections, I1's p orbital along the axis of Vzz holds 1.61 electrons, and the two across it 1.79 each on average; I2's p orbital along the axis of Vzz holds 1.68 electrons, and the two across it 1.80 each on average. These counts move charge from anions to cations, so they compare only between sites with like neighbours, and to about 0.03 electron. In our tests an imbalance of under 0.2 electron followed the gradient poorly.", "The remaining notes are on the crystal's structure and ground state.", "The spins lie 8.3 Å or more apart and hardly couple, so they would be paramagnetic at all but the lowest temperatures.", "The electrons with a U may settle in several states, and this is the lowest that a search found in this cell."]}, "run_times": {"this_property": ["r²SCAN+U single point with electric field gradients (18 atoms, 64 k-points, spin-polarised): 59 s on 16 vCPUs (Intel Xeon).", "r²SCAN+U single point (18 atoms, 64 k-points, spin-polarised): 94 s on 16 vCPUs (Intel Xeon).", "Together these used 41 vCPU-minutes."]}}